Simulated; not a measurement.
{"series": "Ions by the loss of X from Si(OCH2CF3)X3, in the gas", "what_changes": "the ligand X", "about": "These values are gathered from the members' own records, and the series may have further members that aren't given here. A pair of members is compared in the methods that have both. The methods disagree on it if two put it in opposite orders, each by more than any stated margin, and it's otherwise too close to tell if one is within that margin. Signs are counted likewise. A percentage is null where the mean size is within the margin. Agreement between methods doesn't show that they're right.", "quantities": [{"quantity": "the threshold at 0 K of dissociative attachment, with the electron on what is lost, in eV", "methods_and_checks": ["A threshold is the least energy that an electron has to bring for the parts at rest, with no barrier or resonance calculated, and a negative one means that the step gives out energy. Single points in PySCF, in a triple-zeta basis with diffuse functions (quadruple zeta for CCSD(T)), on ωB97X-D3(BJ) structures, with a shared spin–orbit shift and, unless the value is vertical, zero-point energy. A member may never have been made. Each ion has the lowest form that any start reached. Other isomers weren't searched for, and may lie lower. Thresholds of attachment aren't checked against measurements."], "members": [{"member": "e⁻ + SiH3(OCH2CF3) → SiH2(OCH2CF3) + H⁻ (X = H)", "ωB97M-V": 3.19, "PBE0-D3(BJ)": 3.13, "r²SCAN-D4": 3.05, "B2GP-PLYP-D3(BJ)": 3.34, "CCSD(T)": 3.23}, {"member": "e⁻ + SiMe3(OCH2CF3) → SiMe2(OCH2CF3) + CH3⁻ (X = Me)", "ωB97M-V": 4.03, "PBE0-D3(BJ)": 3.91, "r²SCAN-D4": 3.8, "B2GP-PLYP-D3(BJ)": 3.95}, {"member": "e⁻ + SiF3(OCH2CF3) → SiF2(OCH2CF3) + F⁻ (X = F)", "ωB97M-V": 3.68, "PBE0-D3(BJ)": 3.5, "r²SCAN-D4": 3.54, "B2GP-PLYP-D3(BJ)": 3.58}, {"member": "e⁻ + SiCl3(OCH2CF3) → SiCl2(OCH2CF3) + Cl⁻ (X = Cl)", "ωB97M-V": 1.27, "PBE0-D3(BJ)": 1.15, "r²SCAN-D4": 1.08, "B2GP-PLYP-D3(BJ)": 1.2}, {"member": "e⁻ + Si(OMe)3(OCH2CF3) → Si(OMe)2(OCH2CF3) + OCH3⁻ (X = OMe, methoxo)", "ωB97M-V": 3.91, "PBE0-D3(BJ)": 3.67, "r²SCAN-D4": 3.6, "B2GP-PLYP-D3(BJ)": 3.84}], "agreement": {"margin": 0.05, "all methods": {"on_each_member's_sign": {"agree": 5, "disagree": 0}, "on_each_pair's_order": {"agree": 10, "disagree": 0}}, "PBE0-D3(BJ) against ωB97M-V": {"on_each_member's_sign": {"agree": 5, "disagree": 0}, "on_each_pair's_order": {"agree": 10, "disagree": 0}, "mean_difference": -0.144, "mean_absolute_difference_as_percent_of_the_mean_size": 4.5, "mean_absolute_difference_in_changes_between_members_as_percent_of_their_mean_size": 6.7}, "r²SCAN-D4 against ωB97M-V": {"on_each_member's_sign": {"agree": 5, "disagree": 0}, "on_each_pair's_order": {"agree": 10, "disagree": 0}, "mean_difference": -0.202, "mean_absolute_difference_as_percent_of_the_mean_size": 6.3, "mean_absolute_difference_in_changes_between_members_as_percent_of_their_mean_size": 6.9}, "B2GP-PLYP-D3(BJ) against ωB97M-V": {"on_each_member's_sign": {"agree": 5, "disagree": 0}, "on_each_pair's_order": {"agree": 10, "disagree": 0}, "mean_difference": -0.034, "mean_absolute_difference_as_percent_of_the_mean_size": 2.9, "mean_absolute_difference_in_changes_between_members_as_percent_of_their_mean_size": 8.2}}}, {"quantity": "the threshold at 0 K of dissociative ionisation, in eV", "methods_and_checks": ["A threshold is the least energy that an electron has to bring for the parts at rest, with no barrier or resonance calculated, and a negative one means that the step gives out energy. Single points in PySCF, in a triple-zeta basis with diffuse functions (quadruple zeta for CCSD(T)), on ωB97X-D3(BJ) structures, with a shared spin–orbit shift and, unless the value is vertical, zero-point energy. A member may never have been made. Each ion has the lowest form that any start reached. Other isomers weren't searched for, and may lie lower. The check that follows covers only the members that are marked as within it. On 16 measured thresholds of dissociative ionisation (of halomethanes, three hydrides and three carbonyls), ωB97M-V is off by a mean of 0.25 eV (2.1%), which passes the limit of 3% that was set beforehand, as do its trends."], "members": [{"member": "e⁻ + SiH3(OCH2CF3) → SiH2(OCH2CF3)⁺ (rearranged) + H + 2 e⁻ (X = H)", "note": "SiH2(OCH2CF3)⁺ has 1 stretched or broken C–F bond (2.95 Å) and 1 new Si–F contact at a bonding distance (1.61 Å). So this value isn't comparable with an intact ion's.", "ωB97M-V": 10.33, "PBE0-D3(BJ)": 10.32, "r²SCAN-D4": 10.26, "B2GP-PLYP-D3(BJ)": 10.28, "CCSD(T)": 10.43}, {"member": "e⁻ + SiMe3(OCH2CF3) → SiMe2(OCH2CF3)⁺ (rearranged) + CH3 + 2 e⁻ (X = Me)", "note": "SiMe2(OCH2CF3)⁺ has 1 new Si–F contact at a bonding distance (1.86 Å). So this value isn't comparable with an intact ion's.", "ωB97M-V": 9.87, "PBE0-D3(BJ)": 9.87, "r²SCAN-D4": 9.67, "B2GP-PLYP-D3(BJ)": 9.87}, {"member": "e⁻ + SiF3(OCH2CF3) → SiF2(OCH2CF3)⁺ (rearranged) + F + 2 e⁻ (X = F)", "note": "SiF2(OCH2CF3)⁺ has 1 stretched or broken C–F bond (4.27 Å) and 1 new Si–F contact at a bonding distance (1.57 Å). So this value isn't comparable with an intact ion's.", "ωB97M-V": 13.46, "PBE0-D3(BJ)": 13.38, "r²SCAN-D4": 13.42, "B2GP-PLYP-D3(BJ)": 13.46}, {"member": "e⁻ + SiCl3(OCH2CF3) → SiCl2(OCH2CF3)⁺ (rearranged) + Cl + 2 e⁻ (X = Cl)", "note": "SiCl2(OCH2CF3)⁺ has 1 stretched or broken C–F bond (3.01 Å) and 1 new Si–F contact at a bonding distance (1.59 Å). So this value isn't comparable with an intact ion's.", "ωB97M-V": 11.4, "PBE0-D3(BJ)": 11.45, "r²SCAN-D4": 11.36, "B2GP-PLYP-D3(BJ)": 11.37}], "agreement": {"margin": 0.05, "all methods": {"on_each_member's_sign": {"agree": 4, "disagree": 0}, "on_each_pair's_order": {"agree": 6, "disagree": 0}}, "PBE0-D3(BJ) against ωB97M-V": {"on_each_member's_sign": {"agree": 4, "disagree": 0}, "on_each_pair's_order": {"agree": 6, "disagree": 0}, "mean_difference": -0.01, "mean_absolute_difference_as_percent_of_the_mean_size": 0.3, "mean_absolute_difference_in_changes_between_members_as_percent_of_their_mean_size": 3.4}, "r²SCAN-D4 against ωB97M-V": {"on_each_member's_sign": {"agree": 4, "disagree": 0}, "on_each_pair's_order": {"agree": 6, "disagree": 0}, "mean_difference": -0.0875, "mean_absolute_difference_as_percent_of_the_mean_size": 0.8, "mean_absolute_difference_in_changes_between_members_as_percent_of_their_mean_size": 4.3}, "B2GP-PLYP-D3(BJ) against ωB97M-V": {"on_each_member's_sign": {"agree": 4, "disagree": 0}, "on_each_pair's_order": {"agree": 6, "disagree": 0}, "mean_difference": -0.02, "mean_absolute_difference_as_percent_of_the_mean_size": 0.2, "mean_absolute_difference_in_changes_between_members_as_percent_of_their_mean_size": 1.5}}}, {"quantity": "the threshold at 0 K of dissociative attachment, with the electron on what remains, in eV", "methods_and_checks": ["A threshold is the least energy that an electron has to bring for the parts at rest, with no barrier or resonance calculated, and a negative one means that the step gives out energy. Single points in PySCF, in a triple-zeta basis with diffuse functions (quadruple zeta for CCSD(T)), on ωB97X-D3(BJ) structures, with a shared spin–orbit shift and, unless the value is vertical, zero-point energy. A member may never have been made. Each ion has the lowest form that any start reached. Other isomers weren't searched for, and may lie lower. Thresholds of attachment aren't checked against measurements."], "members": [{"member": "e⁻ + SiH3(OCH2CF3) → SiH2(OCH2CF3)⁻ + H (X = H)", "ωB97M-V": 2.09, "PBE0-D3(BJ)": 2.04, "r²SCAN-D4": 2.11, "B2GP-PLYP-D3(BJ)": 2.19, "CCSD(T)": 2.15}, {"member": "e⁻ + SiMe3(OCH2CF3) → SiMe2(OCH2CF3)⁻ + CH3 (X = Me)", "ωB97M-V": 2.63, "PBE0-D3(BJ)": 2.6, "r²SCAN-D4": 2.49, "B2GP-PLYP-D3(BJ)": 2.62}, {"member": "e⁻ + SiF3(OCH2CF3) → SiF2(OCH2CF3)⁻ + F (X = F)", "ωB97M-V": 4.34, "PBE0-D3(BJ)": 4.32, "r²SCAN-D4": 4.54, "B2GP-PLYP-D3(BJ)": 4.5}, {"member": "e⁻ + SiCl3(OCH2CF3) → SiCl2(OCH2CF3)⁻ + Cl (X = Cl)", "ωB97M-V": 1.77, "PBE0-D3(BJ)": 1.83, "r²SCAN-D4": 1.92, "B2GP-PLYP-D3(BJ)": 1.82}], "agreement": {"margin": 0.05, "all methods": {"on_each_member's_sign": {"agree": 4, "disagree": 0}, "on_each_pair's_order": {"agree": 6, "disagree": 0}}, "PBE0-D3(BJ) against ωB97M-V": {"on_each_member's_sign": {"agree": 4, "disagree": 0}, "on_each_pair's_order": {"agree": 6, "disagree": 0}, "mean_difference": -0.01, "mean_absolute_difference_as_percent_of_the_mean_size": 1.5, "mean_absolute_difference_in_changes_between_members_as_percent_of_their_mean_size": 4.1}, "r²SCAN-D4 against ωB97M-V": {"on_each_member's_sign": {"agree": 4, "disagree": 0}, "on_each_pair's_order": {"agree": 6, "disagree": 0}, "mean_difference": 0.0575, "mean_absolute_difference_as_percent_of_the_mean_size": 4.7, "mean_absolute_difference_in_changes_between_members_as_percent_of_their_mean_size": 13.9}, "B2GP-PLYP-D3(BJ) against ωB97M-V": {"on_each_member's_sign": {"agree": 4, "disagree": 0}, "on_each_pair's_order": {"agree": 6, "disagree": 0}, "mean_difference": 0.075, "mean_absolute_difference_as_percent_of_the_mean_size": 3.0, "mean_absolute_difference_in_changes_between_members_as_percent_of_their_mean_size": 6.8}}}]}